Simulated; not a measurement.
{"formula": "Y2NiPd3Ge4", "space_group": "P-4m2", "property": "optical response and colour of a metal", "method": {"name": "r²SCAN", "program": "dft", "known_error": "In our tests on 21 metals, its reflectance near 633 nm missed the measured one by 4 percentage points in the median, but by 19 to 28 in copper, TiN and AuAl₂, and in an earlier test by 38 in VN."}, "notes": ["The spectrum is that of independent particles, without local fields or spin–orbit coupling. The free electrons' damping isn't calculated, but taken as 0.1 eV. The transitions between bands are smeared by 0.1 eV, and their lifetimes, which would smooth peaks and dips, are left out.", "A reflectance is a flat surface's at normal incidence, and the colour is that of its mirror reflection in daylight. They and ε are means over polarisations. The film is free-standing and has that mean ε, and the sunlight is AM1.5G. The sphere is far smaller than the wavelength, and a value for a range is a mean over photon energy.", "The lowest plasmon is taken as the first energy at which ε₁ rises through zero with an ε₂ under 2, or under 5 if that zero is sharp. The strongest peak of energy loss can lie far higher. Over 8 eV ε₁ often grazes zero, so the plasmon can be many eV wide, and another zero could have counted. Its energy hasn't been tested against measurement."], "structure": {"cell": {"a": 4.143, "c": 10.362}, "sites": [["Y", "2g", 0, 0.5, 0.2404], ["Ni", "1a", 0, 0, 0], ["Pd", "1b", 0.5, 0.5, 0], ["Pd", "2g", 0, 0.5, 0.6387], ["Ge", "1c", 0.5, 0.5, 0.5], ["Ge", "1d", 0, 0, 0.5], ["Ge", "2g", 0, 0.5, 0.874]], "relaxed_in": "r²SCAN", "starting_structure": "a calculated one from the Alexandria database"}, "values": {"unscreened_plasma_energy_of_free_electrons_eV": 5.08, "least_unscreened_plasma_energy_over_polarisations_eV": 4.53, "polarisation_of_plasmon_and_onset": "across c", "lowest_plasmon_eV": 15.3, "interband_onset_eV": null, "reflectance_percent": {"450 nm": 44, "550 nm": 46, "633 nm": 58, "650 nm": 61}, "permittivity_at_633_nm": {"ε1": -6.2, "ε2": 11}, "interband_ε2": {"0.5 eV": 53, "0.75 eV": 32, "1 eV": 27, "1.25 eV": 21, "1.5 eV": 21, "2 eV": 10, "3 eV": 8.8, "5 eV": 7.8}, "plasmonic_quality_−ε1/ε2_at_633_nm": 0.56, "colour_CIELAB": {"L*": 75, "a*": 5, "b*": 6, "C*": 8}, "sunlight_absorbed_by_an_opaque_piece_percent": 39, "daylight_through_a_10_nm_film_percent": 39, "width_of_hyperbolic_range_eV": 0.0, "absorption_of_a_small_sphere_in_water_um2_per_um3": {"400 to 700 nm": 24, "700 to 1350 nm": 5.7}, "mean_interband_ε2_from_800_to_2500_nm": 28}, "ground_state": {"method": "r²SCAN", "program": "dft", "energy_above_hull_meV_per_atom": 59, "magnetic_order": "none"}, "notes_on_the_results": {"notes": ["The free electrons' plasma energy is 5.08 eV (5.3 across c and 4.5 along c). The plasmon is given for light polarised across c, where the crystal conducts best. That polarisation's ε₁ first rises through zero at 3.20 eV, but with an ε₂ of 8.1 that is too damped to count as a plasmon. The lowest zero that is sharp, or has little loss, is the plasmon at 15.30 eV.", "For light polarised across c, the ε₂ of the transitions between bands is already over 1 at 0.3 eV, the lowest energy that is looked at, so no onset is given. A clear window, in which it stays under 1 just above the plasmon, is looked for only where the plasmon lies under 5 eV.", "At 633 nm, depending on the polarisation, it reflects 60% across c and 55% along c, a contrast of 5 points.", "The absorption of a small sphere of it in water has no strong, clear peak between 0.5 and 5 eV, but rises to 50 μm² per μm³ by 5 eV. The sphere's plasmon needs ε₁ near −3.5 and a small ε₂.", "From 4.83 eV to 6.05 eV, ε₁ is negative for one polarisation and positive for another, and that is the widest of several such stretches. But to count as hyperbolic it has to be larger in size than ε₂ in both, and no such range is 0.05 eV wide. Within that stretch it comes nearest at 5.16 eV, where ε is 1.9 + 7.7i across c and −2.1 + 8.5i along c."]}, "run_times": {"this_property": ["r²SCAN single point with independent-particle optics (10 atoms, 384 k-points, 192-point k-mesh for the optics, 161 bands, k·p interpolation between the k-points): 1.8 min on 4 vCPUs (AMD EPYC)."]}}